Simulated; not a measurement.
{"formula": "Li2IrO3", "space_group": "C2/m", "property": "the elastic constants, and the bulk, shear and Young's moduli", "method": {"name": "small strains, starting from the crystal as relaxed in PBEsol", "program": "our DFT code", "run_in": "PBEsol", "as_run": ["Our DFT code strained the relaxed crystal, in PBEsol."], "in_general": "The cell is strained slightly along each independent direction, its atoms are relaxed, and the elastic constants are read from the stresses, in the ground state's own method and magnetic order. The moduli are Hill's means for a dense polycrystal at 0 K. They say how a perfect crystal gives at first, and nothing of when it yields or breaks. Our DFT code, VASP or ABINIT gives the forces and stresses, and our own scripts fit the constants to them. Outside our DFT code they also relax the atoms, and they correct VASP's stress for its cutoff.", "caveats": ["The ground state's runs didn't search the filling of the open d or f shell, so a state of lower energy, perhaps with a gap, may have been missed."]}, "notes": ["Our DFT code strained the relaxed crystal, in PBEsol."], "caution": "Some of these results are doubtful; see the notes after them.", "values": {"bulk_modulus_in_GPa": null, "shear_modulus_in_GPa": null, "Young's_modulus_in_GPa": null}, "structure": {"cell": {"a": 4.952, "b": 8.966, "c": 5.093, "beta": 108.62}, "sites": [["Li", "2a", 0, 0, 0], ["Li", "2d", 0, 0.5, 0.5], ["Li", "4g", 0, 0.3388, 0], ["Ir", "4h", 0, 0.1699, 0.5], ["O", "4i", 0.2268, 0, 0.7251], ["O", "8j", 0.2507, 0.1687, 0.2577]], "relaxed_in": "PBEsol", "starting_structure": "a calculated one from the Open Quantum Materials Database"}, "notes_on_the_results": {"notes": ["Stiffness: a strain of about 2% moves atoms by up to 0.13 Å, which gains up to 17 meV per atom, so the crystal is unstable or nearly so, and there are no reliable elastic constants.", "A linear fit to the stresses all the same gives, in GPa, C₁₁ = 204, C₁₂ = 73.0, C₁₃ = 65.9, C₂₂ = 191, C₂₃ = 66.2, C₃₃ = 189, C₄₄ = 41.4, C₅₅ = 49.6, C₆₆ = −119, C₁₅ = −3.2, C₂₅ = −3.1, C₃₅ = −3.0, C₄₆ = −56.1 (atoms relaxed under strains of about 2%, x along a and y in the plane of a and b). By those the crystal would be mechanically unstable. These numbers may be far off, and don't count as results."]}, "run_times": {"this_calculation": ["Our DFT code, PBEsol relaxation in a fixed cell for the elastic constants, 12 runs (24 atoms, 704 k-points, spin-polarised): from 48 s (4 steps) to 15 min (14 steps) on 16 vCPUs, summing to 67 min.", "Our DFT code, PBEsol single point for the elastic constants (24 atoms, 704 k-points, spin-polarised): 28 s on 16 vCPUs (AMD EPYC).", "Together these used 18 vCPU-hours."]}}